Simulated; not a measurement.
{"series": "adsorption of a growth species, as the crystal changes (reaction: AlCH₃(g) → AlCH₃*; face: (0001); cover: H; with one top atom in four uncovered)", "what_changes": "the crystal", "about": "These values are gathered from the members' own records, and the series may have further members that aren't given here. A pair of members is compared in the methods that have both. The methods disagree on it if two put it in opposite orders, each by more than any stated margin, and it's otherwise too close to tell if one is within that margin. Signs are counted likewise. A percentage is null where the mean size is within the margin. Agreement between methods doesn't show that they're right.", "quantities": [{"quantity": "the adsorption energy, in eV", "methods_and_checks": ["Plane-wave PAW DFT on slabs in the DFT code, with no zero-point terms. A learned potential proposed the structures, r²SCAN+rVV10 converged them, and any other method is a single point on those. This sort of step hasn't been checked against measurements. Where 17 of our saddles' energies from the gas were set against experiments, mostly for small molecules on silicon and metals, r²SCAN+rVV10 was off by 0.38 eV on average (70% of their mean size), and too low in 16. On the same structures the error was 0.30 eV (55%) in rev-vdW-DF2, 0.28 eV (51%) in RPBE. RPBE has no dispersion term, so can put a state that dispersion binds, as it does a large adsorbed molecule, far too high. The methods' agreement is therefore also counted without it."], "members": [{"member": "AlN", "r²SCAN+rVV10": -3.36, "HSE06-D3(BJ)": -3.43, "rev-vdW-DF2": -2.98, "RPBE": -2.61, "ωB97M-V": -2.99}, {"member": "GaN", "r²SCAN+rVV10": -3.02, "HSE06-D3(BJ)": -3.03, "rev-vdW-DF2": -2.63, "RPBE": -2.19, "ωB97M-V": -2.66}, {"member": "InN", "r²SCAN+rVV10": -3.19, "HSE06-D3(BJ)": -3.16, "rev-vdW-DF2": -2.77, "RPBE": -2.37}], "agreement": {"margin": 0.03, "all methods but RPBE": {"on_each_member's_sign": {"agree": 3, "disagree": 0}, "on_each_pair's_order": {"agree": 3, "disagree": 0}}, "all methods": {"on_each_member's_sign": {"agree": 3, "disagree": 0}, "on_each_pair's_order": {"agree": 3, "disagree": 0}}, "HSE06-D3(BJ) against r²SCAN+rVV10": {"on_each_member's_sign": {"agree": 3, "disagree": 0}, "on_each_pair's_order": {"agree": 3, "disagree": 0}, "mean_difference": -0.0167, "mean_absolute_difference_as_percent_of_the_mean_size": 1.1, "mean_absolute_difference_in_changes_between_members_as_percent_of_their_mean_size": 29.4}, "rev-vdW-DF2 against r²SCAN+rVV10": {"on_each_member's_sign": {"agree": 3, "disagree": 0}, "on_each_pair's_order": {"agree": 3, "disagree": 0}, "mean_difference": 0.397, "mean_absolute_difference_as_percent_of_the_mean_size": 12.4, "mean_absolute_difference_in_changes_between_members_as_percent_of_their_mean_size": 11.8}, "ωB97M-V against r²SCAN+rVV10": {"on_each_member's_sign": {"agree": 2, "disagree": 0}, "on_each_pair's_order": {"agree": 1, "disagree": 0}, "mean_difference": 0.365, "mean_absolute_difference_as_percent_of_the_mean_size": 11.4, "mean_absolute_difference_in_changes_between_members_as_percent_of_their_mean_size": 2.9}, "RPBE against r²SCAN+rVV10": {"on_each_member's_sign": {"agree": 3, "disagree": 0}, "on_each_pair's_order": {"agree": 3, "disagree": 0}, "mean_difference": 0.8, "mean_absolute_difference_as_percent_of_the_mean_size": 25.1, "mean_absolute_difference_in_changes_between_members_as_percent_of_their_mean_size": 23.5}}}]}